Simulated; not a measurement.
{"formula": "ErMn2", "space_group": "P6_3/mmc", "property": "magnetic ground state among collinear orders", "method": {"name": "r²SCAN", "program": "our DFT code", "known_error": "On metals of V to Ni other than oxides and halides in our tests, it told rightly whether a magnet has a net moment or is an antiferromagnet in 82 of 96, made strong magnets' net moments 14% too large on average, and gave moments to 13 of 22 that have no magnetic order. Its competing phases and elements may have used one too. Put on one zero, their energies agreed within 0.13 meV per atom in nine of ten, but about one magnetic run in fifty ended in another state."}, "notes": ["The moments are spins alone, and a site's is that within a sphere whose radius is about 0.4 of its atom's shortest bond.", "A label such as Mn1 counts that element's sites, in the structure's order.", "A real form can lie above another if it is made at high pressure or temperature. DFT can also misrank two forms, as r²SCAN puts rutile above anatase, and hcp Co above bcc.", "Er is calculated as trivalent, with its 4f electrons held in the core, so their moment and levels are left out. Its PAW file is pslibrary's, regenerated with an added f projector that was set by agreement with VASP.", "r²SCAN can give a metal moments that are too large, or that the real one lacks, and can choose the wrong order.", "r²SCAN's large moments on Mn made several metals' volumes over 5% too large in our tests."], "caution": "Some of these results are doubtful; see the notes after them.", "values": {"magnetic_order_without_4f_moments": "antiferromagnetic", "kind_of_order_is_decided_in_this_method": true, "net_moment_without_4f_moments_μB_per_formula_unit": 0.0, "site_moments_without_4f_moments_μB": {"Mn1": [3.8, -3.8], "Mn2": [3.83, -3.83, 3.8, -3.8]}, "list_of_orders": [{"order": "the ground state's order (spins opposed in 2/3 of the Mn2–Mn2 pairs at 2.71 Å, 2/3 of the Mn1–Mn2 pairs at 2.75 Å, 1/3 of the Mn2–Mn2 pairs at 4.65 Å and 1/3 of the Mn1–Mn2 pairs at 4.78 Å)", "energy_meV_per_magnetic_atom": -224}, {"order": "spins opposed in 2/3 of the Mn2–Mn2 pairs at 2.71 Å, all of the Mn1–Mn2 pairs at 2.75 Å, none of the Mn2–Mn2 pairs at 4.65 Å and 1/3 of the Mn1–Mn2 pairs at 4.78 Å", "energy_meV_per_magnetic_atom": -209}, {"order": "spins opposed in 2/3 of the Mn2–Mn2 pairs at 2.71 Å, 2/3 of the Mn1–Mn2 pairs at 2.75 Å, 2/3 of the Mn2–Mn2 pairs at 4.65 Å and 2/3 of the Mn1–Mn2 pairs at 4.78 Å", "energy_meV_per_magnetic_atom": -206}, {"order": "parallel spins", "energy_meV_per_magnetic_atom": 0}]}, "structure": {"cell": {"a": 5.479, "c": 8.979}, "sites": [["Er", "4f", "1/3", "2/3", 0.0622], ["Mn", "2a", 0, 0, 0], ["Mn", "6h", 0.8322, 0.6644, 0.25]], "relaxed_in": "r²SCAN", "starting_structure": "a measured one from the Crystallography Open Database"}, "ground_state": {"method": "r²SCAN", "program": "our DFT code", "energy_above_hull_meV_per_atom": 11}, "notes_on_the_results": {"notes": ["By their coarse meshes of k-points, the list's energies can be several meV off.", "Its volume ends 12% larger than in the measured structure from which it began, which is beyond the usual error.", "The crystal lies 11 meV per atom above another structure of this formula, one from the Materials Project in space group Fd-3m.", "Spins are opposed in 2/3 of the Mn2–Mn2 pairs at 2.72 Å and in 2/3 of the Mn1–Mn2 pairs at 2.75 Å.", "This is the lowest state found from 26 collinear starts. The list's distances and energies, per Mn, are from rougher runs with fewer k-points, on the structure relaxed from parallel spins. With the two compared states relaxed and with the full k-points, this state lies 271 meV per Mn below parallel spins. The list leaves out further states, from −201 up.", "By our own fit to the orders' energies, the couplings compete. So a non-collinear order, which this search leaves out, is likely to be lower.", "In its magnetic order, a distortion strains the crystal by up to 0.5% and shifts atoms by up to 0.10 Å, which is averaged out in the structure that is given."]}}